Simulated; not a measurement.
{"formula": "BaMgCu2", "space_group": "R-3m", "property": "relaxed structure and formation energy", "method": {"name": "r²SCAN", "program": "dft", "known_error": "On alloys and other crystals with few anions or none in our tests, it missed measured formation enthalpies by 0.05 eV per atom and volumes by 1.5% on average. Its competing phases and elements may have used any of our builds. Put on one zero, their energies agreed within 0.13 meV per atom in nine of ten, but about one magnetic run in fifty ended in another state."}, "notes": ["A learned potential took the relaxation's first steps, and DFT finished it. No distortion of lower symmetry was looked for, except any that an order of spins or orbitals brings, so the crystal may be unstable against one.", "The hull is built from a list of measured and predicted phases of these elements, in the same method. Most of those were relaxed by a learned potential and then loosely by DFT, which in a few left the potential's cell as it was.", "In our tests the cohesive energies of 22 transition metals missed by 0.4 eV per atom on average, and a compound carries its elements' errors in proportion.", "The states at the Fermi level are averaged over about 0.1 eV.", "The formation energy is relative to bcc Ba, hcp Mg and fcc Cu."], "structure": {"cell": {"a": 4.54, "c": 16.691}, "sites": [["Ba", "3a", 0, 0, 0], ["Mg", "3b", 0, 0, 0.5], ["Cu", "6c", 0, 0, 0.1872]], "relaxed_in": "r²SCAN", "before_relaxation": {"source": "a calculated one from the Alexandria database", "space_group": "R-3m", "cell": {"a": 4.574, "c": 16.767}, "sites": [["Ba", "3a", 0, 0, 0], ["Mg", "3b", 0, 0, 0.5], ["Cu", "6c", 0, 0, 0.1888]]}}, "values": {"formation_energy_eV_per_atom": -0.035, "energy_above_hull_meV_per_atom": 59, "cohesive_energy_eV_per_atom": 2.92, "band_gap_eV": 0.0, "states_at_fermi_level_per_eV_per_atom": 0.57, "unenhanced_sommerfeld_coefficient_mJ_per_K2_per_mol_of_atoms": 1.35, "density_g_per_cm3": 4.83, "volume_Å3_per_atom": 24.83, "magnetic_order": "none", "dimensions_of_bonding": 3, "is_polar": false, "nearest_neighbours_Å": {"Mg–Cu": 2.64, "Ba–Cu": 3.12}, "neighbours": {"Ba": "8 Cu (2 at 3.12 and 6 at 3.58 Å, the nearest two 180° apart) and 6 Mg at 3.82 Å", "Mg": "6 Cu at 2.64 Å and 6 Ba at 3.82 Å [icosahedron]", "Cu": "3 Mg at 2.64 Å, 3 Cu at 2.71 Å and 4 Ba (1 at 3.12 and 3 at 3.58 Å)"}, "lowest_mixture_of_other_formulas": [{"formula": "MgCu2", "space_group": "Fd-3m", "share_of_atoms": 0.75, "formation_energy_eV_per_atom": -0.126, "structure_is_from": "the Materials Project"}, {"formula": "Ba", "share_of_atoms": 0.25}], "energy_above_that_mixture_meV_per_atom": 59}, "notes_on_the_results": {"notes": ["Another structure of this formula, one from Alexandria in space group P6_3/mmc, lies 2 meV per atom above the crystal, which counts as a tie, and has nearly the same volume.", "No lower state came from starting with parallel spins."]}, "run_times": {"relaxation_and_ground_state": ["The learned potential PET-MAD, first guess at the structure, which DFT may not use (4 atoms): 15 s on 4 vCPUs (AMD EPYC).", "r²SCAN single point, 4 runs (4 atoms): from 6 s (320 k-points, spin-polarised, light settings) to 14 s (108 k-points, spin-polarised) on 4 vCPUs (Intel Xeon), summing to 40 s.", "r²SCAN relaxation (4 atoms, 448 k-points, 5 steps): 17 s on 4 vCPUs (Intel Xeon).", "r²SCAN relaxation (4 atoms, 2,560 k-points, 5 steps): 21 s on 16 vCPUs (Intel Xeon).", "r²SCAN single point with band energies (4 atoms, 500 k-points, bands at 278 k-points): 11 s on 4 vCPUs (Intel Xeon).", "Together these used 11 vCPU-minutes."]}}